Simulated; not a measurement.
{"formula": "C10H14Cl4", "space_group": "P2_1", "property": "electric field gradients and quadrupole couplings", "method": {"name": "r²SCAN+rVV10", "program": "dft", "known_error": "In our tests on 74 crystals, 83 quadrupole couplings of various elements lay typically 10% from the measured ones, and within 25% four times in five, though small ones can be far off."}, "notes": ["The gradients are for atoms at rest. Vzz is the tensor's principal value of largest size. A coupling is the size of eQVzz/h, for the isotope's tabulated quadrupole moment Q (Stone, IAEA, INDC(NDS)-0833, 2021). A site's number counts its element's sites in the structure's order.", "Our tests had no ²H. Where water or a CH₃, NH₃ or NH₄ group turns, a measured coupling is an average, and can be far smaller.", "The remaining notes are on the crystal's structure and ground state.", "In a crystal of molecules, the gap in r²SCAN+rVV10 was typically 35 to 45% narrower than by G₀W₀ in our tests."], "caution": "Some of these results are doubtful; see the notes after them.", "values": {"sites": {"C1": {"Vzz_1e21_V_per_m2": 4.84, "asymmetry": 0.12}, "C2": {"Vzz_1e21_V_per_m2": 4.35, "asymmetry": 0.2}, "C3": {"Vzz_1e21_V_per_m2": -1.12, "asymmetry": 0.82}, "C4": {"Vzz_1e21_V_per_m2": 4.44, "asymmetry": 0.16}, "C5": {"Vzz_1e21_V_per_m2": 1.22, "asymmetry": 0.38}, "C6": {"Vzz_1e21_V_per_m2": 0.59, "asymmetry": 0.81}, "C7": {"Vzz_1e21_V_per_m2": 1.05, "asymmetry": 0.92}, "C8": {"Vzz_1e21_V_per_m2": 2.42, "asymmetry": 0.46}, "C9": {"Vzz_1e21_V_per_m2": -3.59, "asymmetry": 0.9}, "C10": {"Vzz_1e21_V_per_m2": 1.24, "asymmetry": 0.13}, "H1": {"Vzz_1e21_V_per_m2": 2.67, "asymmetry": 0.03, "isotope": "2H", "quadrupole_coupling_size_MHz": 0.184, "highest_NQR_line_MHz": 0.14}, "H2": {"Vzz_1e21_V_per_m2": 2.67, "asymmetry": 0.03, "isotope": "2H", "quadrupole_coupling_size_MHz": 0.185, "highest_NQR_line_MHz": 0.14}, "H3": {"Vzz_1e21_V_per_m2": 2.75, "asymmetry": 0.05, "isotope": "2H", "quadrupole_coupling_size_MHz": 0.19, "highest_NQR_line_MHz": 0.145}, "H4": {"Vzz_1e21_V_per_m2": 2.78, "asymmetry": 0.04, "isotope": "2H", "quadrupole_coupling_size_MHz": 0.192, "highest_NQR_line_MHz": 0.146}, "H5": {"Vzz_1e21_V_per_m2": 2.62, "asymmetry": 0.03, "isotope": "2H", "quadrupole_coupling_size_MHz": 0.181, "highest_NQR_line_MHz": 0.137}, "H6": {"Vzz_1e21_V_per_m2": 2.63, "asymmetry": 0.06, "isotope": "2H", "quadrupole_coupling_size_MHz": 0.182, "highest_NQR_line_MHz": 0.139}, "H7": {"Vzz_1e21_V_per_m2": 2.75, "asymmetry": 0.04, "isotope": "2H", "quadrupole_coupling_size_MHz": 0.19, "highest_NQR_line_MHz": 0.144}, "H8": {"Vzz_1e21_V_per_m2": 2.79, "asymmetry": 0.04, "isotope": "2H", "quadrupole_coupling_size_MHz": 0.193, "highest_NQR_line_MHz": 0.147}, "H9": {"Vzz_1e21_V_per_m2": 2.77, "asymmetry": 0.07, "isotope": "2H", "quadrupole_coupling_size_MHz": 0.191, "highest_NQR_line_MHz": 0.147}, "H10": {"Vzz_1e21_V_per_m2": 2.83, "asymmetry": 0.04, "isotope": "2H", "quadrupole_coupling_size_MHz": 0.196, "highest_NQR_line_MHz": 0.149}, "H11": {"Vzz_1e21_V_per_m2": 2.79, "asymmetry": 0.04, "isotope": "2H", "quadrupole_coupling_size_MHz": 0.193, "highest_NQR_line_MHz": 0.147}, "H12": {"Vzz_1e21_V_per_m2": 2.68, "asymmetry": 0.05, "isotope": "2H", "quadrupole_coupling_size_MHz": 0.185, "highest_NQR_line_MHz": 0.141}, "H13": {"Vzz_1e21_V_per_m2": 2.84, "asymmetry": 0.1, "isotope": "2H", "quadrupole_coupling_size_MHz": 0.196, "highest_NQR_line_MHz": 0.152}, "H14": {"Vzz_1e21_V_per_m2": 2.8, "asymmetry": 0.03, "isotope": "2H", "quadrupole_coupling_size_MHz": 0.194, "highest_NQR_line_MHz": 0.147}, "Cl1": {"Vzz_1e21_V_per_m2": 32.9, "asymmetry": 0.04, "Vzz_axis": "towards a neighbouring C", "isotope": "35Cl", "quadrupole_coupling_size_MHz": 65.0, "highest_NQR_line_MHz": 32.5}, "Cl2": {"Vzz_1e21_V_per_m2": 35.1, "asymmetry": 0.05, "Vzz_axis": "towards a neighbouring C", "isotope": "35Cl", "quadrupole_coupling_size_MHz": 69.3, "highest_NQR_line_MHz": 34.7}, "Cl3": {"Vzz_1e21_V_per_m2": 34.1, "asymmetry": 0.04, "Vzz_axis": "towards a neighbouring C", "isotope": "35Cl", "quadrupole_coupling_size_MHz": 67.4, "highest_NQR_line_MHz": 33.7}, "Cl4": {"Vzz_1e21_V_per_m2": 34.1, "asymmetry": 0.1, "Vzz_axis": "towards a neighbouring C", "isotope": "35Cl", "quadrupole_coupling_size_MHz": 67.3, "highest_NQR_line_MHz": 33.7}}}, "structure": {"cell": {"a": 7.088, "b": 7.828, "c": 10.845, "beta": 103.98}, "sites": [["C", "2a", 0.0155, -0.0119, 0.173], ["C", "2a", 0.0779, 0.7311, 0.7061], ["C", "2a", 0.0809, 0.5384, 0.7216], ["C", "2a", 0.1269, 0.3063, 0.3275], ["C", "2a", 0.1263, 0.5, 0.3309], ["C", "2a", 0.2255, 0.0553, 0.1932], ["C", "2a", 0.2335, 0.2455, 0.2281], ["C", "2a", 0.2882, 0.0259, 0.0714], ["C", "2a", 0.3525, 0.1431, 0.0033], ["C", "2a", 0.3549, 0.9424, 0.2961], ["H", "2a", 0.0052, 0.4774, 0.6327], ["H", "2a", 0.0123, 0.8498, 0.1593], ["H", "2a", 0.0519, 0.5481, 0.2371], ["H", "2a", 0.0517, 0.5479, 0.4006], ["H", "2a", 0.1534, 0.7913, 0.7954], ["H", "2a", 0.1659, 0.3174, 0.1423], ["H", "2a", 0.2302, 0.4917, 0.7445], ["H", "2a", 0.2753, 0.5478, 0.355], ["H", "2a", 0.2701, 0.8953, 0.036], ["H", "2a", 0.2978, 0.9301, 0.3802], ["H", "2a", 0.3685, 0.815, 0.2582], ["H", "2a", 0.3846, 0.2878, 0.2574], ["H", "2a", 0.3768, 0.2768, 0.0272], ["H", "2a", 0.4996, 0.9982, 0.3264], ["Cl", "2a", 0.1379, 0.5688, 0.9766], ["Cl", "2a", 0.2202, 0.7915, 0.5963], ["Cl", "2a", 0.2549, 0.2346, 0.4869], ["Cl", "2a", 0.3948, 0.094, 0.8557]], "relaxed_in": "r²SCAN+rVV10", "starting_structure": "a measured one from the Crystallography Open Database"}, "ground_state": {"method": "r²SCAN+rVV10", "program": "dft", "energy_above_hull_meV_per_atom": 111, "magnetic_order": "none"}, "notes_on_the_results": {"notes": ["By Löwdin's projections, Cl2's p orbital along the axis of Vzz holds 1.29 electrons, and the two across it 1.96 each on average; Cl3's p orbital along the axis of Vzz holds 1.32 electrons, and the two across it 1.96 each on average; Cl4's p orbital along the axis of Vzz holds 1.28 electrons, and the two across it 1.94 each on average. These counts move charge from anions to cations, so they compare only between sites with like neighbours, and to about 0.03 electron. In our tests such counts followed large changes of a gradient, but not always those of about 10%.", "Where the asymmetry is near 1, Vzz's sign and axis say little.", "The remaining notes are on the crystal's structure and ground state.", "Its volume ends 7% smaller than in the measured structure from which it began. The calculation leaves out thermal and zero-point expansion."]}, "run_times": {"this_property": ["r²SCAN+rVV10 single point with electric field gradients (56 atoms, 72 k-points): 23 s on 16 vCPUs (AMD EPYC).", "r²SCAN+rVV10 single point (56 atoms, 72 k-points): 46 s on 16 vCPUs (AMD EPYC).", "Together these used 18 vCPU-minutes."]}}